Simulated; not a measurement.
{"formula": "Rb3Sc(OH)6", "space_group": "R-3c", "property": "relaxed structure and formation energy", "method": {"name": "r²SCAN", "program": "dft", "known_error": "On oxides and halides in our tests, it missed measured formation enthalpies by 0.07 eV per atom and volumes by 1% on average. Its competing phases and elements may have used one too. Put on one zero, their energies agreed within 0.13 meV per atom in nine of ten, but about one magnetic run in fifty ended in another state."}, "notes": ["A learned potential took the relaxation's first steps, and DFT finished it. No distortion of lower symmetry was looked for, except any that an order of spins or orbitals brings, so the crystal may be unstable against one.", "The hull is built from a list of measured and predicted phases of these elements, in the same method. Most of those were relaxed by a learned potential and then loosely by DFT, which in a few left the potential's cell as it was.", "In our tests the cohesive energies of 22 transition metals missed by 0.4 eV per atom on average, and a compound carries its elements' errors in proportion.", "The formation energy leaves out zero-point energy, which matters with so much hydrogen.", "Our list of phases has no other structure of this formula, so none was compared.", "The gap in r²SCAN is typically 20 to 30% too narrow, by our tests."], "structure": {"cell": {"a": 11.376, "c": 11.408}, "sites": [["Rb", "18e", 0.3792, 0, 0.25], ["Sc", "6b", 0, 0, 0], ["O", "36f", 0.0162, 0.1603, 0.3913], ["H", "36f", 0.0563, 0.158, 0.3177]], "relaxed_in": "r²SCAN", "before_relaxation": {"source": "a calculated one from the Materials Project", "space_group": "R-3c", "cell": {"a": 11.562, "c": 11.698}, "sites": [["Rb", "18e", 0.3828, 0, 0.25], ["Sc", "6b", 0, 0, 0], ["O", "36f", 0.0158, 0.1599, 0.3937], ["H", "36f", 0.0558, 0.159, 0.3208]]}}, "values": {"formation_energy_eV_per_atom": -1.715, "energy_above_hull_meV_per_atom": 10, "cohesive_energy_eV_per_atom": 4.05, "band_gap_eV": 4.4, "gap_is_direct": true, "least_direct_gap_eV": 4.4, "density_g_per_cm3": 3.14, "volume_Å3_per_atom": 13.32, "magnetic_order": "none", "dimensions_of_bonding": 3, "is_polar": false, "nearest_neighbours_Å": {"O–H": 0.96, "Sc–O": 2.14, "Rb–O": 2.85}, "neighbours": {"Rb": "8 O at 2.85 to 3.16 Å", "Sc": "6 O at 2.14 Å [ScO₆ octahedron]", "O": "1 H at 0.96 Å, 1 Sc at 2.14 Å and 4 Rb at 2.85 to 3.16 Å", "H": "1 O at 0.96 Å, facing 1 O at 2.50 Å (O–H···O 133°)"}, "shortest_distances_of_other_pairs_Å": {"Rb–Sc": 3.68, "Rb–Rb": 3.91}, "lowest_mixture_of_other_formulas": [{"formula": "RbOH·H2O", "space_group": "Cmc2_1", "share_of_atoms": 0.562, "formation_energy_eV_per_atom": -1.292, "structure_is_from": "the Materials Project"}, {"formula": "RbOH", "space_group": "Cmc2_1", "share_of_atoms": 0.281, "formation_energy_eV_per_atom": -1.408, "structure_is_from": "the Materials Project"}, {"formula": "Sc2O3", "space_group": "Ia-3", "share_of_atoms": 0.156, "formation_energy_eV_per_atom": -3.857, "structure_is_from": "the Materials Project"}], "energy_above_that_mixture_meV_per_atom": 10}, "notes_on_the_results": {"notes": ["The formation energy is relative to bcc Rb, hcp Sc (ferromagnetic in r²SCAN, unlike the real metal; the moments lower it by about 40 meV per atom), O₂ molecules and H₂ molecules.", "The relaxed crystal is itself among the listed phases, one from the Materials Project, and the Materials Project or the COD lists a sample in its space group.", "No moments survive from a start with parallel spins.", "The band gap is direct, at Γ."]}, "run_times": {"relaxation_and_ground_state": ["The learned potential PET-MAD, first guess at the structure, which DFT may not use (32 atoms): 16 s on 4 vCPUs (AMD EPYC).", "r²SCAN single point (32 atoms, 3×3×3 k-mesh, spin-polarised): 9 s on 4 vCPUs (AMD EPYC).", "r²SCAN single point (32 atoms, 100 k-points): 7 s on 16 vCPUs (AMD EPYC).", "r²SCAN relaxation (32 atoms, 3×3×3 k-mesh, 7 steps): 12 s on 16 vCPUs (AMD EPYC).", "r²SCAN single point with band energies (32 atoms, 3×3×3 k-mesh, bands at 23 k-points): 9 s on 16 vCPUs (AMD EPYC).", "r²SCAN single point with band energies (32 atoms, 3×3×3 k-mesh, bands at 8 k-points): 14 s on 4 vCPUs (AMD EPYC).", "Together these used 10 vCPU-minutes."]}}